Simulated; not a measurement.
{"formula": "CaPaTaS6", "space_group": "P-31c", "property": "band gap", "method": {"name": "HSE06, without phonons or spin–orbit coupling, but for the values that name the coupling", "program": "dft", "known_error": "In our three tests on gaps that end in an empty f level, HSE06 without spin–orbit coupling lay 0 to 1.1 eV above the measured optical gap."}, "notes": ["HSE06's band edges were sought on its k-mesh, at points where the ground state's bands lie at or near their edges, and where its own levels pointed to a narrower gap. So a place that symmetry doesn't fix is usually taken from those bands, and is only rough.", "The change that spin–orbit coupling makes to the gap is from HSE06 made self-consistent with it.", "Coordinates of k are in the reciprocal axes of the conventional cell.", "The remaining notes are on the crystal's structure and ground state.", "Few compounds of Pa have been made, so a missing competing phase is likelier than usual."], "values": {"band_gap_eV": 2.31, "gap_type": "indirect", "valence_top_at": "Γ", "conduction_bottom_at": "near k = (0.48, 0.04, 0.44)", "least_direct_gap_eV": 2.38, "least_direct_gap_at": "near k = (0.45, 0.09, 0.47)", "band_gap_with_spin_orbit_eV": 2.25, "least_direct_gap_with_spin_orbit_eV": 2.35}, "structure": {"cell": {"a": 6.556, "c": 11.89}, "sites": [["Ca", "2b", 0, 0, 0], ["Pa", "2c", "1/3", "2/3", 0.25], ["Ta", "2d", "2/3", "1/3", 0.25], ["S", "12i", 0.0213, 0.3744, 0.6299]], "relaxed_in": "r²SCAN+rVV10", "starting_structure": "a calculated one from the Alexandria database"}, "ground_state": {"method": "r²SCAN+rVV10", "program": "dft", "energy_above_hull_meV_per_atom": 43, "band_gap_eV": 1.72, "band_gap_with_spin_orbit_eV": 1.65, "magnetic_order": "none"}, "run_times": {"this_property": ["HSE06 single point with band energies, 2 runs (18 atoms): 56 s (12 k-points, bands at 2 k-points) and 3.3 min (32 k-points, bands at 5 k-points) on 16 vCPUs.", "HSE06+SOC single point with band energies (18 atoms, 12 k-points, bands at 2 k-points): 5.0 min on 32 vCPUs (Intel Xeon).", "Together these used 3.8 vCPU-hours."]}}